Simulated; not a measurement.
{"formula": "Zr3N4", "space_group": "Pnma", "property": "point defect", "of": {"defect": "Si on N's site", "site": ["N", "4c", 0.006, 0.25, 0.7745]}, "method": {"name": "HSE06 supercell at one k-point, with the atoms held where r²SCAN left them after a search in PBEsol, and corrected for its size", "program": "VASP 6.6.1, with our DFT code for the band gap and the permittivities, and pydefect 0.10.1 for the correction", "known_error": "Only two deep acceptors' levels were checked, which were 0.06 and 0.13 eV deeper than measured."}, "notes": ["The remaining notes are on the crystal's structure and ground state.", "The gap in r²SCAN is typically 20 to 30% too narrow, by our tests."], "caution": "Some of these results are doubtful; see the notes after them.", "values": {"host_band_gap_eV": 1.98, "stable_charges": null, "transition_levels": [{"charges": "+3/-1", "above_valence_band_eV": null, "below_conduction_band_eV": null}]}, "structure": {"cell": {"a": 9.797, "b": 3.282, "c": 10.817}, "sites": [["Zr", "4c", 0.0691, 0.25, 0.1249], ["Zr", "4c", 0.1069, 0.25, 0.5935], ["Zr", "4c", 0.2308, 0.25, 0.8529], ["N", "4c", 0.006, 0.25, 0.7745], ["N", "4c", 0.2624, 0.25, 0.2151], ["N", "4c", 0.3567, 0.25, 0.4819], ["N", "4c", 0.397, 0.25, 0.9723]], "relaxed_in": "r²SCAN", "starting_structure": "a calculated one from the Materials Project"}, "ground_state": {"method": "r²SCAN", "program": "our DFT code", "energy_above_hull_meV_per_atom": 0, "magnetic_order": "none"}, "notes_on_the_results": {"notes": ["Charges from +3 to −1 were calculated, in a supercell of 84 atoms whose images lie 9.8 Å apart. There, at one mean-value k-point, away from Γ, VASP relaxed 16 defect structures with PBEsol, and then, with r²SCAN, the best at each charge that the defect held. A relaxation stops, often at its first step in the second functional, once it is predicted to gain under 4 meV more in the first or 8 meV in the second, and that gain is counted. One that runs out of steps may have up to 50 meV left. The size correction (after Kumagai and Oba) uses a static permittivity of 46 to 70 by axis. Of three sites it is on the one that is lowest at a charge of −1, by 0.26 and 0.83 eV in PBEsol. Its other charges were started only there, and on another site its levels may differ. Of the four sites that N has, only three were calculated.", "VASP then ran HSE06 on five of the defect's structures and on the perfect cell, with the atoms held. Those are the states that were stable in r²SCAN or might become so, and the hybrid hasn't tested any other charge. The valence-band top is the perfect cell's highest level, moved by r²SCAN's step from its k-point to the true top, and the gap of 2.0 eV is HSE06's by our DFT code.", "As the Fermi level rises through the gap, the defect's charge seems to go from +3 to −1. (+3/−1) isn't settled: at a charge of +2, its electron might trap itself in so polar a crystal, and no distortion that would trap it was calculated. Whatever that state's energy, the charges +3 and +1 cross 1.82 eV above the valence-band top and 0.17 eV below the conduction-band bottom. The charge of −1 may not be stable at all, since the state at a charge of +2 may lie lower.", "Counting from the valence-band top, the study from r²SCAN's energies, in the same gap, has (+3/+1) at 1.74 eV; (+1/0) at 1.98 eV.", "At a charge of −1, it has 1 N at 1.85 Å, where N had 4 Zr at 2.10 to 2.36 Å (of which 4 Zr are now 2.44 to 3.00 Å away), and lies 0.8 Å off the site. At a charge of +3, it has 2 N at 1.76 to 1.89 Å, where N had 4 Zr at 2.10 to 2.36 Å (of which 4 Zr are now 2.50 to 3.83 Å away), and lies 1.6 Å off the site.", "At a charge of −1 a carrier has a wide orbital, which in so small a cell gains up to 0.13 eV too much by exchange with itself, so it may be bound that much less.", "Not every starting structure settled in the search for a distortion that traps an electron at a charge of +1, so a lower state at a charge of 0 may have been missed.", "These further numbers aren't settled. By HSE06's own states, at +3, +2, +1, 0 and −1, (+3/−1) lies 0.21 eV below the conduction-band bottom, and (+3/+2) lies 0.16 eV inside the conduction band. The energy of so spread an electron depends on the cell. At its one k-point, the perfect crystal's lowest empty level lies 0.19 eV above the conduction-band bottom, and the electron gains up to 0.13 eV by exchange with itself.", "No charge more positive than +3 was calculated, though it may reach one, so a level may be missing. Only the nearest neighbours are listed, so longer bonds may be left out."]}, "run_times": {"this_property": ["Our DFT code, r²SCAN single point (28 atoms, 32 k-points): 14 s on 4 vCPUs (AMD EPYC).", "Our DFT code, HSE06 single point with band energies (28 atoms, 48 k-points, bands at 1 k-point): 4.0 min on 16 vCPUs (AMD EPYC).", "Our DFT code, r²SCAN single point with band energies (28 atoms, 81 k-points, bands at 4 k-points): 9 s on 16 vCPUs (AMD EPYC).", "Our DFT code, r²SCAN DFPT Γ-point phonons, permittivity and Born charges with their ground state (28 atoms, 84 k-points, further k-points of its own for the field's response): 3.0 min on 16 vCPUs (AMD EPYC).", "pydefect, finite-size charge corrections, 21 runs: 2 to 3 s each on 4 vCPUs (AMD EPYC), summing to 51 s.", "Its runs, timed or not, include those on the perfect crystal, and the semilocal search for the defect's structures."]}}